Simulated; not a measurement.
{"material": "AlN with La on 25% of the cation sites, stress-free", "wanted": "its permittivity, stiffness and piezoelectric constants", "series": ["AlN with 12 X on cation sites, in a cell of 48 formula units, stress-free: the element X changes", "AlN with n La on cation sites, in a cell of 48 formula units, stress-free: the number n changes", "AlN with 12 La on cation sites, in a cell of 48 formula units, stress-free: the dopants' arrangement changes"], "method": "Plane-wave PAW DFT in our DFT code, at 0 K, in a neutral periodic cell of 48 formula units, Al36La12N48, with a smooth cutoff centred at 570 eV (510 in HSE06). Structures were searched with the learned potential PET-MAD, and relaxed on the forces of r²SCAN+rVV10. The cations are in one fixed quasi-random arrangement. The cell's a and c are relaxed, and it keeps its hexagonal shape. Values in r²SCAN, PBEsol, LDA and HSE06 are each relaxed again in that functional, on its own lattice. Gaps are between the last filled and the first empty level on four k-points that include Γ, after a search for lower electronic states. Optical permittivities and Born charges are by perturbation theory, on k-points that our DFT code refines. The ions' harmonic response, the stiffness and the Berry phases are by finite differences on the k-point (¼, ¼, ¼), and in HSE06 on those four points.", "definitions": "Permittivities are relative and at fixed strain, stiffnesses are at fixed field, and piezoelectric constants are the proper ones. All are those of one domain, with no part from moving walls, hopping defects or a change of phase. Axis 3 is c, from a cation to the anion that it bonds along c, and the tensors are averaged about it. d33f = e33/C33 and e31f = e31 − e33·C13/C33 are a clamped film's, kt² = e33²/(e33² + ε₀·ε33·C33), and the sound speed is the longitudinal one at open circuit. The effective polar frequency is that at which one vibration with all the Born charges' strength would give the ions' part of the permittivity. The shifts are means along axis 3, for a field or a strain along it, and linearity is tested only there. Coordinations are Hoppe's effective ones.", "known_errors": ["Mean errors of r²SCAN+rVV10 against measurements at room temperature, with marks that were set beforehand: undoped wurtzites' stiffness, 5% on 15 values (mark 10%); undoped wurtzites' piezoelectric constants, 17% on 6 values (mark 20%); undoped wurtzites' static permittivity, 8% on 5 values (mark 15%); AlScN's stiffness, 5% on 14 values (mark 10%) and 8% on 6 changes with doping (mark 50%); AlScN's piezoelectric constants e, 10% on 11 values (mark 20%) and 22% on 2 changes with doping (mark 50%); AlScN's piezoelectric constants d, 13% on 7 values (mark 30%); d33 in wurtzite alloys other than AlScN, 57% on 4 values (mark 30%), which misses; their gain in d33, 37% on 6 changes with doping (mark 50%); AlN alloys' coupling, 36% on 7 values (mark 30%) and 65% on 2 changes with doping (mark 50%), which misses; AlN alloys' sound speed, 6% on 5 values (mark 7%) and 20% on 3 changes with doping (mark 50%); AlN alloys' static permittivity, 19% on 8 values (mark 20%); wurtzites' optical permittivity, 12% on 11 values (mark 10%) and 37% on 5 changes with doping (mark 50%), which misses.", "For AlN and its alloys alone, the sizes were off by these amounts: static permittivity −35 to +15% (9 values); constants e −13 to +24% (14 values); constants d −22 to +28% (9 values); coupling −4 to +94% (7 values); stiffness −16 to +14% (19 values); optical permittivity −6 to −3% (3 values).", "Most alloys' measured values are films' or resonators', and laboratories differ by up to about half, so that error may not all be the method's. Strained films, GaN's piezoelectric constants and hosts other than AlN, GaN and ZnO weren't checked against measurements.", "Against denser k-meshes, in three alloys, the semilocal permittivities, stiffnesses and e33 moved by 0.2% at most, and the shears' e by under 2%.", "In 8 polar cells VASP, along our DFT code's patterns of shifts, differed on average by 12.6% in the ions' part of ε33, 1.2% in e33 and 0.3% in C33.", "In 12 nitride alloys, the standard deviation between two or three quasi-random arrangements was 0 to 8% in e33, 1 to 12% in d33f and 0 to 5% in ε33."], "phases": {"wurtzite": {"static_permittivity_33": {"r²SCAN+rVV10": 15.26, "r²SCAN": 15.38, "PBEsol": 16.3, "LDA": 16.0, "HSE06": 14.88}, "static_permittivity_11": {"r²SCAN+rVV10": 13.32, "r²SCAN": 13.36, "PBEsol": 14.1, "LDA": 13.91, "HSE06": 12.86}, "optical_permittivity_33": {"r²SCAN+rVV10": 5.63, "r²SCAN": 5.59, "PBEsol": 6.23, "LDA": 6.17, "HSE06": 5.31}, "optical_permittivity_11": {"r²SCAN+rVV10": 5.59, "r²SCAN": 5.55, "PBEsol": 6.18, "LDA": 6.13, "HSE06": 5.26}, "e33_C_per_m2": {"r²SCAN+rVV10": 1.11, "r²SCAN": 1.06, "PBEsol": 1.25, "LDA": 1.29, "HSE06": 1.12}, "e31_C_per_m2": {"r²SCAN+rVV10": -0.7, "r²SCAN": -0.67, "PBEsol": -0.76, "LDA": -0.8, "HSE06": -0.7}, "e15_C_per_m2": {"r²SCAN+rVV10": -0.62, "r²SCAN": -0.59, "PBEsol": -0.64, "LDA": -0.68, "HSE06": -0.59}, "d33_pm_per_V": {"r²SCAN+rVV10": 6.7, "r²SCAN": 6.5, "PBEsol": 8.4, "LDA": 8.3, "HSE06": 6.9}, "d31_pm_per_V": {"r²SCAN+rVV10": -3.7, "r²SCAN": -3.6, "PBEsol": -4.6, "LDA": -4.6, "HSE06": -3.8}, "d15_pm_per_V": {"r²SCAN+rVV10": -9.2, "r²SCAN": -8.7, "PBEsol": -10.5, "LDA": -10.6, "HSE06": -8.7}, "d33f_pm_per_V": {"r²SCAN+rVV10": 4.01, "r²SCAN": 3.89, "PBEsol": 4.86, "LDA": 4.79, "HSE06": 4.09}, "e31f_C_per_m2": {"r²SCAN+rVV10": -1.1, "r²SCAN": -1.06, "PBEsol": -1.24, "LDA": -1.3, "HSE06": -1.11}, "thickness_coupling_kt2_percent": {"r²SCAN+rVV10": 3.2, "r²SCAN": 3.0, "PBEsol": 4.0, "LDA": 4.2, "HSE06": 3.3}, "C33_GPa": {"r²SCAN+rVV10": 276, "r²SCAN": 273, "PBEsol": 256, "LDA": 270, "HSE06": 273}, "C11_GPa": {"r²SCAN+rVV10": 250, "r²SCAN": 248, "PBEsol": 234, "LDA": 244, "HSE06": 250}, "C12_GPa": {"r²SCAN+rVV10": 119, "r²SCAN": 116, "PBEsol": 114, "LDA": 121, "HSE06": 115}, "C13_GPa": {"r²SCAN+rVV10": 100, "r²SCAN": 98, "PBEsol": 99, "LDA": 104, "HSE06": 100}, "C44_GPa": {"r²SCAN+rVV10": 67, "r²SCAN": 68, "PBEsol": 62, "LDA": 64, "HSE06": 69}, "sound_speed_along_c_km_per_s": {"r²SCAN+rVV10": 7.91, "r²SCAN": 7.87, "PBEsol": 7.65, "LDA": 7.76, "HSE06": 7.87}, "gap_eV": {"r²SCAN+rVV10": 2.32, "r²SCAN": 2.36, "PBEsol": 1.88, "LDA": 1.92, "HSE06": 3.14}, "lattice_constants_A": {"r²SCAN+rVV10": [3.312, 5.281], "r²SCAN": [3.318, 5.291], "PBEsol": [3.314, 5.271], "LDA": [3.287, 5.231], "HSE06": [3.315, 5.274]}, "what_explains_them_in_r²SCAN+rVV10": {"c_over_a": 1.595, "mean_u": 0.3838, "least_and_most_buckling_of_a_column_A": [0.09, 0.85], "volume_per_cation_site_A3": 25.08, "density_g_per_cm3": 4.567, "by_element": {"Al": {"coordination": 3.9, "bond_A": 1.923, "bader_charge_e": 2.48, "born_charge_11_33_e": [2.63, 2.72], "shift_against_N_pm_per_MV_per_cm": 0.33, "shift_against_N_pm_per_percent_of_strain": 0.63}, "La": {"coordination": 4.1, "bond_A": 2.367, "bader_charge_e": 1.8, "born_charge_11_33_e": [3.81, 3.97], "shift_against_N_pm_per_MV_per_cm": 0.64, "shift_against_N_pm_per_percent_of_strain": 1.65}, "N": {"coordination": 3.2, "bond_A": 1.938, "bader_charge_e": -2.31, "born_charge_11_33_e": [-2.93, -3.03]}}, "largest_shear_stress_that_the_held_shape_leaves_GPa": 2.4, "effective_polar_frequency_11_33_per_cm": [462, 429], "ions'_part_of_the_permittivity_33": {"linear": 9.63, "between fields of ±1 MV/cm": 9.6}, "with_the_ions_clamped": {"e33_C_per_m2": -0.67, "C33_GPa": 368}, "ions'_part_of_e33_C_per_m2": {"linear": 1.78, "between strains of ±0.5%": 1.78}}}}, "changes": {"from": "AlN, stress-free", "the wurtzite phase's static permittivity along c": {"r²SCAN+rVV10": 6.11, "r²SCAN": 6.21, "PBEsol": 6.51, "LDA": 6.47, "HSE06": 5.73, "methods_agree_on_the_sign": "yes"}, "the wurtzite phase's e33, in C/m²": {"r²SCAN+rVV10": -0.4, "r²SCAN": -0.4, "PBEsol": -0.34, "LDA": -0.35, "HSE06": -0.41, "methods_agree_on_the_sign": "yes"}, "the wurtzite phase's d33 with its plane clamped, in pm/V": {"r²SCAN+rVV10": 0.09, "r²SCAN": 0.08, "PBEsol": 0.38, "LDA": 0.36, "HSE06": 0.07, "methods_agree_on_the_sign": "yes"}, "the wurtzite phase's thickness coupling kt², in %": {"r²SCAN+rVV10": -3.6, "r²SCAN": -3.4, "PBEsol": -3.6, "LDA": -3.7, "HSE06": -3.8, "methods_agree_on_the_sign": "yes"}, "the wurtzite phase's C33, in GPa": {"r²SCAN+rVV10": -108, "r²SCAN": -111, "PBEsol": -98, "LDA": -101, "HSE06": -108, "methods_agree_on_the_sign": "yes"}}, "r²SCAN+rVV10_structure_of_the_wurtzite_phase": {"cell_A": [[9.934, 0.0, 0.0], [0.0, 11.471, 0.0], [0.0, 0.0, 10.563]], "fractional_positions": {"Al": "0.0005 0.0109 0.9894; 0.1533 0.2567 0.0036; 0.9919 0.1577 0.2418; 0.1599 0.4110 0.2369; 0.9877 0.0049 0.5004; 0.1306 0.2606 0.4894; 0.9826 0.1731 0.7438; 0.1446 0.4161 0.7526; 0.9969 0.4993 0.9896; 0.0101 0.6760 0.2591; 0.1566 0.9287 0.2720; 0.9831 0.4992 0.5054; 0.1481 0.7623 0.5063; 0.9818 0.6633 0.7390; 0.1474 0.9181 0.7422; 0.3182 0.1821 0.2724; 0.5079 0.4049 0.2709; 0.5126 0.2457 0.4716; 0.3313 0.4927 0.0113; 0.5069 0.7445 0.9963; 0.5152 0.9290 0.2682; 0.5182 0.7511 0.5140; 0.5184 0.9036 0.7396; 0.8343 0.2462 0.9818; 0.6801 0.1512 0.2720; 0.6860 0.9914 0.4987; 0.8304 0.2494 0.5091; 0.6744 0.1542 0.7276; 0.8408 0.4185 0.7472; 0.6648 0.5053 0.9959; 0.8370 0.7443 0.9850; 0.8521 0.9190 0.2553; 0.6809 0.5040 0.5142; 0.8346 0.7498 0.5079; 0.6847 0.6706 0.7505; 0.8465 0.9124 0.7409", "La": "0.1288 0.7558 0.0057; 0.3389 0.9903 0.0121; 0.5197 0.2651 0.0349; 0.3420 0.0030 0.4949; 0.3100 0.1622 0.7406; 0.5141 0.3963 0.7376; 0.3455 0.6704 0.2470; 0.3109 0.4904 0.4865; 0.3298 0.6831 0.7521; 0.6804 0.9907 0.9979; 0.8513 0.4052 0.2469; 0.6780 0.6792 0.2420", "N": "0.0061 0.0023 0.1827; 0.1448 0.2491 0.1874; 0.9841 0.1640 0.4295; 0.1068 0.4100 0.4103; 0.9948 0.0127 0.6823; 0.1176 0.2678 0.6719; 0.9966 0.1713 0.9308; 0.1568 0.4165 0.9402; 0.0361 0.5303 0.1670; 0.1574 0.7728 0.2275; 0.9909 0.6621 0.4420; 0.1328 0.9177 0.4466; 0.9966 0.5033 0.6872; 0.1212 0.7634 0.6875; 0.9647 0.6434 0.9142; 0.1478 0.9428 0.9170; 0.3317 0.0121 0.2501; 0.5080 0.2355 0.2620; 0.3097 0.2166 0.4468; 0.5332 0.4144 0.4507; 0.3336 0.9521 0.7119; 0.5151 0.2063 0.6491; 0.3183 0.1904 0.9608; 0.4978 0.4455 0.9471; 0.3387 0.4533 0.1977; 0.5049 0.8010 0.1631; 0.3314 0.7050 0.4864; 0.5399 0.8998 0.4409; 0.3045 0.4810 0.6993; 0.5385 0.7499 0.6864; 0.3436 0.6565 0.9952; 0.5094 0.8834 0.9105; 0.6812 0.9959 0.2250; 0.8223 0.2144 0.1663; 0.6854 0.1561 0.4484; 0.8278 0.4129 0.4685; 0.6819 0.9903 0.6872; 0.8259 0.2535 0.6887; 0.6814 0.1774 0.9040; 0.8316 0.4128 0.9452; 0.6429 0.4817 0.1754; 0.8743 0.7663 0.1678; 0.6744 0.6620 0.4615; 0.8419 0.9086 0.4404; 0.6984 0.5156 0.6949; 0.8344 0.7542 0.6869; 0.6722 0.6673 0.9484; 0.8708 0.8987 0.9217"}}, "run_times": ["one phase's search with PET-MAD, and its r²SCAN+rVV10 relaxations in our DFT code (96 atoms): 211 s on 4 vCPUs (AMD EPYC).", "one phase's search with PET-MAD, and its r²SCAN+rVV10 relaxations in our DFT code (96 atoms): 167 s on 8 vCPUs (AMD EPYC).", "r²SCAN+rVV10 relaxations and responses to fields and strains, for 1 phase, in our DFT code (96 atoms): 1,246 s on 8 vCPUs (AMD EPYC).", "the phases relaxed again in r²SCAN, in our DFT code, with steps from PET-MAD (96 atoms): 69 s on 4 vCPUs (AMD EPYC).", "r²SCAN relaxations and responses to fields and strains, for 1 phase, in our DFT code (96 atoms): 924 s on 8 vCPUs (AMD EPYC).", "the phases relaxed again in PBEsol, in our DFT code, with steps from PET-MAD (96 atoms): 61 s on 4 vCPUs (AMD EPYC).", "PBEsol relaxations and responses to fields and strains, for 1 phase, in our DFT code (96 atoms): 606 s on 8 vCPUs (AMD EPYC).", "the phases relaxed again in LDA, in our DFT code, with steps from PET-MAD (96 atoms): 48 s on 4 vCPUs (AMD EPYC).", "LDA relaxations and responses to fields and strains, for 1 phase, in our DFT code (96 atoms): 507 s on 8 vCPUs (AMD EPYC).", "HSE06 relaxations and responses to fields and strains, for 1 phase, in our DFT code (96 atoms): 166 s on one H200."]}